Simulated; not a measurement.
{"material": "amorphous Si₆₂Mg₁₇Ba₁₁Al₁₀ oxynitride with 20% N", "nominal_atomic_percent": {"Al": 3.97, "Ba": 4.37, "Mg": 6.75, "N": 12.06, "O": 48.23, "Si": 24.62}, "how_its_cells_were_made": "The learned potential PET-MAD-S 1.6 cooled 6 melts of about 100 atoms (starting temperature 3700 to 4300 K) at 80 to 94 K/ps, with its pressure corrected to DFT's, to 45% of their starting temperature, and then to 300 K in a few ps. VASP, in r²SCAN+rVV10 without spin, then relaxed each glass's atoms and volume at 0 K. Springs kept the hot anions from pairing. So fast a quench leaves more disorder than a real glass has, and the composition may really crystallise or unmix.", "cell": "Number 1 of 6. One cell's values scatter about the glass's.", "atoms_in_the_cell": {"Al": 4, "Ba": 4, "Mg": 7, "N": 12, "O": 49, "Si": 25}, "structure": {"method": "A learned potential's quench, last relaxed in r²SCAN+rVV10 by our DFT code.", "cubic_cell_side_angstrom": 11.157, "positions_angstrom": {"Al": [[3.54, 2.4, 0.22], [1.73, 7.09, 1.36], [0.81, 10.58, 10.31], [3.75, 8.23, 3.16]], "Ba": [[1.35, 4.03, 6.4], [9.84, 6.24, 2.84], [9.93, 9.65, 5.58], [6.07, 4.36, 8.61]], "Mg": [[2.01, 9.26, 7.58], [9.67, 8.69, 8.79], [8.26, 3.48, 1.01], [3.48, 10.3, 0.98], [11.15, 2.55, 10.99], [8.17, 0.37, 8.16], [2.9, 0.7, 6.48]], "N": [[7.19, 10.45, 6.78], [2.4, 5.84, 0.23], [0.52, 6.54, 5.52], [2.23, 7.31, 7.72], [3.21, 1.32, 4.52], [9.38, 7.01, 9.88], [4.23, 5.51, 6.94], [4.43, 6.61, 9.62], [3.32, 7.02, 4.5], [7.77, 5.6, 0.58], [1.07, 0.18, 3.42], [7.52, 1.76, 2.15]], "O": [[2.74, 1.86, 1.82], [3.87, 10.97, 7.9], [0.13, 7.71, 1.04], [4.94, 0.19, 2.28], [10.97, 5.9, 7.92], [10.55, 9.57, 10.45], [1.18, 8.66, 3.98], [8.73, 8.19, 0.95], [1.84, 10.27, 5.92], [7.42, 9.1, 4.43], [7.2, 3.0, 4.62], [2.12, 9.92, 9.41], [10.28, 10.0, 1.9], [1.29, 6.33, 2.91], [10.13, 0.22, 7.59], [5.39, 8.57, 2.96], [10.46, 2.77, 8.21], [4.3, 4.1, 10.73], [1.89, 3.14, 10.8], [5.92, 8.33, 8.14], [5.86, 7.1, 5.2], [5.04, 6.13, 1.21], [7.78, 2.26, 8.42], [8.02, 0.42, 4.53], [8.02, 9.78, 9.09], [9.63, 2.24, 3.92], [7.18, 6.81, 2.93], [2.41, 4.88, 8.83], [6.67, 7.76, 10.6], [0.35, 0.98, 9.71], [0.05, 4.81, 10.22], [4.56, 9.44, 10.15], [1.37, 1.58, 7.27], [2.94, 8.37, 1.62], [5.0, 4.72, 4.57], [3.5, 0.63, 10.58], [3.37, 9.98, 3.72], [8.86, 4.63, 8.85], [0.97, 2.87, 3.56], [0.06, 8.58, 7.51], [10.92, 1.48, 1.61], [5.46, 11.03, 4.86], [1.39, 10.69, 0.81], [9.24, 2.72, 10.6], [5.31, 2.07, 0.5], [5.14, 2.46, 3.15], [6.64, 4.4, 2.51], [10.11, 3.87, 1.91], [8.5, 8.12, 7.17]], "Si": [[9.04, 3.02, 9.03], [1.82, 10.11, 4.33], [4.53, 6.12, 5.39], [0.31, 11.09, 1.95], [1.6, 7.03, 4.36], [0.04, 1.29, 8.11], [6.45, 7.9, 3.92], [7.34, 9.09, 7.75], [0.65, 7.09, 7.14], [3.63, 10.65, 9.42], [8.13, 7.09, 10.98], [3.34, 6.19, 8.21], [10.09, 5.66, 9.27], [2.11, 1.68, 3.29], [5.39, 8.06, 9.65], [4.33, 0.26, 3.82], [8.04, 1.84, 3.75], [10.2, 8.84, 0.71], [6.95, 10.53, 5.19], [5.86, 1.61, 1.9], [6.57, 5.82, 1.72], [1.71, 4.71, 10.32], [10.69, 2.67, 2.78], [4.08, 5.67, 11.09], [5.95, 3.69, 3.81]]}}, "density": {"method": "The volume that VASP's r²SCAN+rVV10 gave after the learned potential's quench.", "known_error": "It was 4% from the measured density (root mean square) in 45 oxide glasses and dense films.", "g_per_cm3": 2.97}, "thermal_conductivity": {"method": "Calculated by the harmonic theory of Allen and Feldman, in r²SCAN+rVV10 without spin, by our plane-wave PAW DFT code. That relaxed the cell's atoms again at its volume, to 0.003 eV/Å, and found its force constants by perturbation theory, at 500 eV and Γ. They were interpolated to 4×4×4 wavevectors, with the long-ranged forces of the Born charges. A mode's diffusivity sums its couplings to the others by the heat flux, and we gave that sum's delta function a Gaussian's standard deviation of 1.5 meV, which is four spacings of the lower half of the modes. The modes have Bose–Einstein statistics, and the structure is frozen at every temperature. Anharmonicity, the long free paths of sound waves, any electrons' heat and a film's interfaces are left out.", "known_error": "It usually reads low, and it failed its check on films. For about 55 bulk oxide glasses at room temperature, it gave a median 0.8 of the measured value, and 0.65 to 1.1 for eight in ten. About a quarter of those were measured as diffusivities, which we multiplied by our own heat capacities. For 19 oxide and nitride films the median was 0.8 too, but that range was 0.5 to 1.6, and it predicted the changes between one laboratory's films no better than assuming none. In–Zn and In–Ga–Zn oxides read 0.45 to 0.75, and no oxide of Hf or Zr could be checked. Other temperatures are nearly unchecked, and the cold values can be much lower still, as Si₃N₄'s was at 100 K.", "cautions": ["Some of these results are doubtful; see the notes after them."], "at_300_k_w_per_m_k": 0.852, "along_x_y_and_z_at_300_k_w_per_m_k": [0.864, 0.892, 0.801], "by_temperature_w_per_m_k": {"100 K": 0.398, "150 K": 0.575, "200 K": 0.699, "250 K": 0.787, "300 K": 0.852, "400 K": 0.938, "500 K": 0.99, "600 K": 1.02}, "notes_on_the_results": {"cautions": ["In this cell, some interpolated modes away from Γ are imaginary, and are left out."]}}, "dielectric_response": {"method": "Perturbation theory in r²SCAN+rVV10 by our DFT code, on a shifted 2×2×2 mesh, with the ions' part from the harmonic modes at Γ. One soft mode can dominate that part in a cell.", "known_error": "These weren't themselves checked against measurements. In 356 oxide cells both constants were a median 2% above those of a method in VASP, whose static constant erred by about 25% against measured oxides. That one was 1.6 to 1.8 times too high for five of nine films with much La or Zr, and only 0.4 to 0.6 of the four highest measured constants, those of Nb₂O₅, SrTa₂O₆, LaLuO₃ and a bismuth borate.", "electronic_dielectric_constant": 2.7, "static_dielectric_constant": 8.83, "mean_born_charges_e": {"Al": 2.75, "Ba": 2.62, "Mg": 2.0, "N": -2.08, "O": -1.78, "Si": 3.07}}, "run_times": ["r²SCAN+rVV10 relaxation, perturbation theory with a field and Allen–Feldman sums in our DFT code (101 atoms): 448 s on 16 vCPUs (AMD EPYC)."]}